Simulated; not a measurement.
{"formula": "ScH2I3", "space_group": "P6_3/mmc", "property": "band gap", "method": {"name": "HSE06, without phonons or spin–orbit coupling, but for the values that name the coupling", "program": "dft", "known_error": "In our tests on 150 semiconductors to which it gave 1 to 4 eV, HSE06 missed the measured gap by 0.3 eV on average, and was up to about 1 eV too narrow in ionic ones."}, "notes": ["The change that spin–orbit coupling makes to the gap is from HSE06 made self-consistent with it."], "structure": {"cell": {"a": 8.108, "c": 6.991}, "sites": [["Sc", "2a", 0, 0, 0], ["H", "4f", "1/3", "2/3", 0.1967], ["I", "6h", 0.8369, 0.6738, 0.25]], "relaxed_in": "r²SCAN+rVV10", "starting_structure": "a calculated one from the Alexandria database"}, "values": {"band_gap_eV": 2.01, "gap_type": "direct", "valence_top_at": "Γ", "conduction_bottom_at": "Γ", "least_direct_gap_eV": 2.01, "band_gap_with_spin_orbit_eV": 1.99, "least_direct_gap_with_spin_orbit_eV": 1.99}, "ground_state": {"method": "r²SCAN+rVV10", "program": "dft", "energy_above_hull_meV_per_atom": 50, "band_gap_eV": 1.31, "band_gap_with_spin_orbit_eV": 1.29, "magnetic_order": "none"}, "run_times": {"this_property": ["HSE06 single point with band energies (12 atoms, 4×4×4 k-mesh, bands at 1 k-point): 14 s on 16 vCPUs (AMD EPYC).", "HSE06 single point (12 atoms, 12 k-points): 12 s on 16 vCPUs (Intel Xeon).", "HSE06+SOC single point (12 atoms, 12 k-points): 51 s on 16 vCPUs (Intel Xeon).", "Together these used 21 vCPU-minutes."]}}